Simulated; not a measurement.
{"formula": "HfPdAu", "space_group": "Cmmm", "property": "Mössbauer parameters", "of": {"nucleus": "197Au"}, "method": {"name": "r²SCAN", "program": "dft", "known_error": "Those of linear gold(I) were 11 to 38% too small, and those of square-planar gold(III) up to 1.9 mm/s off, most of all where the measured one is near zero."}, "notes": ["Spin–orbit coupling is left out, which can move the gradients at and beside Hf and Au. In our tests it moved some heavy elements' by next to nothing, and Bi's in Bi₂Se₃ by over half.", "The line was fitted to shifts from −1.47 to +2.45 mm/s, so one outside that range may be further off."], "structure": {"cell": {"a": 4.926, "b": 8.676, "c": 4.93}, "sites": [["Hf", "2a", 0, 0, 0], ["Hf", "2c", 0.5, 0, 0.5], ["Pd", "4i", 0, 0.3394, 0], ["Au", "4j", 0, 0.1669, 0.5]], "relaxed_in": "r²SCAN", "starting_structure": "a calculated one from the Alexandria database"}, "values": {"sites": {"Au": {"isomer_shift_mm_per_s": null, "quadrupole_splitting_mm_per_s": -1.04, "Vzz_1e21_V_per_m2": -9.43, "asymmetry": 0.5, "Vzz_axis": "along b (along its bonds to Au and Hf)"}}}, "ground_state": {"method": "r²SCAN", "program": "dft", "energy_above_hull_meV_per_atom": 29, "magnetic_order": "none"}, "notes_on_the_results": {"notes": ["The parameters are for atoms at rest. Velocities are for the γ ray of 77.3 keV. The splitting has the sign of eQVzz, for the ground level's tabulated quadrupole moment Q of +547 mb (Stone, IAEA, INDC(NDS)-0833, 2021).", "At Au the isomer shift comes out as +4.50 mm/s.", "By Löwdin's projections in the DFT code, Au's d orbitals hold 9.53 electrons, and dxy + dx²−y² − (dxz + dyz)/2 − dz² is +0.03, with z along the axis of Vzz. These counts move charge from anions to cations, so they compare only between sites with like neighbours, and to about 0.03 electron. A positive imbalance makes Vzz more positive, but uneven p orbitals, which aren't counted, often outweigh it.", "The isomer shift is against a source in Pt, from the density at the nucleus by a straight line that is fitted to the measured shifts of 12 sites. It misses those by nearly a fifth of their range, so the shift isn't given as a value.", "The remaining notes are on the crystal's structure and ground state.", "The crystal lies 29 meV per atom above another structure of this formula, one from OQMD in space group I4mm."]}, "run_times": {"this_property": ["r²SCAN single point with electric field gradients (6 atoms, 3,888 k-points): 2.4 min on 4 vCPUs (Intel Xeon).", "r²SCAN single point with electric field gradients on a coarser k-mesh as a check (6 atoms, 1,944 k-points): 3.8 min on 4 vCPUs (Intel Xeon).", "r²SCAN single point (6 atoms, 800 k-points): 50 s on 4 vCPUs (Intel Xeon).", "Together these used 28 vCPU-minutes."]}}